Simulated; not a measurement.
{"material": "amorphous Hf₄₈Ba₄₀Ti₁₂ oxide", "nominal_atomic_percent": {"Ba": 15.38, "Hf": 18.46, "O": 61.54, "Ti": 4.62}, "how_its_cells_were_made": "The learned potential PET-MAD-S 1.6 cooled 6 melts of about 100 atoms (starting temperature 4400 to 4500 K) at 97 to 99 K/ps, with its pressure corrected to DFT's, to 45% of their starting temperature, and then to 300 K in a few ps. VASP, in r²SCAN+rVV10 without spin, then relaxed each glass's atoms and volume at 0 K. Springs kept the hot anions from pairing. So fast a quench leaves more disorder than a real glass has, and the composition may really crystallise or unmix.", "cell": "Number 4 of 6. One cell's values scatter about the glass's.", "atoms_in_the_cell": {"Ba": 16, "Hf": 19, "O": 62, "Ti": 4}, "structure": {"method": "A learned potential's quench, last relaxed in r²SCAN+rVV10 by our DFT code.", "cubic_cell_side_angstrom": 11.867, "positions_angstrom": {"Ba": [[7.48, 9.98, 4.24], [0.49, 10.72, 6.9], [8.64, 1.32, 2.9], [1.44, 3.63, 2.2], [3.42, 4.47, 10.4], [3.15, 4.04, 6.37], [9.46, 7.92, 7.28], [5.71, 6.68, 7.23], [4.66, 10.85, 7.14], [6.48, 1.02, 11.42], [9.03, 8.05, 0.75], [6.41, 4.49, 1.58], [0.96, 1.59, 9.86], [1.94, 7.9, 1.07], [8.8, 0.47, 7.5], [9.31, 3.36, 11.11]], "Hf": [[10.65, 5.58, 3.17], [2.1, 10.03, 3.62], [2.62, 1.18, 4.32], [7.58, 4.73, 4.69], [7.55, 9.53, 9.72], [4.81, 7.54, 4.08], [11.39, 9.06, 10.11], [0.33, 4.85, 8.37], [0.18, 5.66, 11.42], [2.86, 0.6, 1.17], [3.05, 10.54, 10.45], [1.91, 7.69, 8.42], [5.32, 10.04, 1.3], [6.15, 1.98, 5.55], [6.39, 3.36, 8.43], [9.13, 4.4, 7.36], [4.96, 8.01, 10.54], [11.14, 2.67, 5.37], [11.64, 11.21, 1.43]], "O": [[1.37, 2.53, 4.96], [3.4, 6.34, 5.19], [2.41, 2.19, 0.12], [6.6, 3.84, 6.39], [9.87, 9.5, 5.27], [7.5, 5.23, 8.61], [11.42, 7.54, 11.5], [6.71, 7.56, 9.54], [1.87, 5.43, 0.47], [10.19, 10.67, 2.79], [0.65, 9.0, 4.84], [6.05, 1.52, 7.66], [3.62, 10.69, 2.42], [5.34, 6.17, 11.36], [1.56, 11.28, 0.08], [9.33, 8.72, 9.88], [6.5, 9.27, 11.58], [8.43, 2.87, 8.44], [11.15, 3.56, 7.13], [10.21, 7.66, 3.09], [6.71, 3.01, 3.9], [4.2, 1.65, 5.44], [2.88, 8.2, 3.6], [2.48, 11.23, 5.19], [10.82, 0.82, 5.73], [4.74, 4.46, 8.26], [0.57, 6.2, 4.21], [5.49, 8.68, 5.44], [3.44, 1.89, 2.67], [10.77, 10.15, 11.83], [1.33, 0.25, 2.73], [7.69, 2.51, 1.01], [7.23, 0.42, 5.23], [1.83, 3.54, 8.43], [10.2, 1.39, 9.8], [11.07, 3.62, 3.56], [5.69, 8.5, 2.54], [6.35, 3.75, 10.48], [6.7, 11.26, 1.9], [2.44, 8.51, 6.69], [8.28, 11.35, 10.37], [10.58, 0.83, 0.54], [9.14, 3.36, 5.49], [0.58, 9.54, 2.37], [2.6, 11.58, 8.88], [8.68, 5.23, 3.09], [1.3, 6.16, 6.99], [6.01, 5.93, 4.16], [4.77, 9.85, 9.51], [8.15, 5.77, 11.56], [1.68, 9.04, 10.09], [3.77, 7.22, 9.13], [11.05, 5.25, 1.29], [11.81, 8.45, 8.24], [10.3, 5.67, 8.35], [3.85, 8.97, 0.04], [11.17, 10.97, 9.4], [4.29, 11.64, 11.85], [7.44, 9.95, 7.84], [8.42, 5.9, 6.1], [1.22, 6.19, 9.68], [11.66, 4.08, 10.3]], "Ti": [[6.9, 5.69, 10.34], [10.06, 11.79, 10.73], [10.88, 9.2, 3.83], [1.76, 7.2, 5.31]]}}, "density": {"method": "The volume that VASP's r²SCAN+rVV10 gave after the learned potential's quench.", "known_error": "It was 4% from the measured density (root mean square) in 45 oxide glasses and dense films.", "g_per_cm3": 6.73}, "thermal_conductivity": {"method": "Calculated by the harmonic theory of Allen and Feldman, in r²SCAN+rVV10 without spin, by our plane-wave PAW DFT code. That relaxed the cell's atoms again at its volume, to 0.003 eV/Å, and found its force constants by perturbation theory, at 500 eV and Γ. They were interpolated to 4×4×4 wavevectors, with the long-ranged forces of the Born charges. A mode's diffusivity sums its couplings to the others by the heat flux, and we gave that sum's delta function a Gaussian's standard deviation of 0.89 meV, which is four spacings of the lower half of the modes. The modes have Bose–Einstein statistics, and the structure is frozen at every temperature. Anharmonicity, the long free paths of sound waves, any electrons' heat and a film's interfaces are left out.", "known_error": "It usually reads low, and it failed its check on films. For about 55 bulk oxide glasses at room temperature, it gave a median 0.8 of the measured value, and 0.65 to 1.1 for eight in ten. About a quarter of those were measured as diffusivities, which we multiplied by our own heat capacities. For 19 oxide and nitride films the median was 0.8 too, but that range was 0.5 to 1.6, and it predicted the changes between one laboratory's films no better than assuming none. In–Zn and In–Ga–Zn oxides read 0.45 to 0.75, and no oxide of Hf or Zr could be checked. Other temperatures are nearly unchecked, and the cold values can be much lower still, as Si₃N₄'s was at 100 K.", "at_300_k_w_per_m_k": 0.532, "along_x_y_and_z_at_300_k_w_per_m_k": [0.539, 0.512, 0.544], "by_temperature_w_per_m_k": {"100 K": 0.303, "150 K": 0.392, "200 K": 0.455, "250 K": 0.5, "300 K": 0.532, "400 K": 0.57, "500 K": 0.591, "600 K": 0.604}}, "dielectric_response": {"method": "Perturbation theory in r²SCAN+rVV10 by our DFT code, on a shifted 2×2×2 mesh, with the ions' part from the harmonic modes at Γ. One soft mode can dominate that part in a cell.", "known_error": "These weren't themselves checked against measurements. In 356 oxide cells both constants were a median 2% above those of a method in VASP, whose static constant erred by about 25% against measured oxides. That one was 1.6 to 1.8 times too high for five of nine films with much La or Zr, and only 0.4 to 0.6 of the four highest measured constants, those of Nb₂O₅, SrTa₂O₆, LaLuO₃ and a bismuth borate.", "electronic_dielectric_constant": 3.7, "static_dielectric_constant": 16.2, "mean_born_charges_e": {"Ba": 2.74, "Hf": 4.54, "O": -2.36, "Ti": 4.11}}, "run_times": ["r²SCAN+rVV10 relaxation, perturbation theory with a field and Allen–Feldman sums in our DFT code (101 atoms): 1,027 s on 16 vCPUs (AMD EPYC)."]}